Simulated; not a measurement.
{"series": "added Cl, on bare Au(111)", "what_changes": "the coverage", "about": "These values are gathered from the members' own records, and the series may have further members that aren't given here. A pair of members is compared in the methods that have both. The methods disagree on it if two put it in opposite orders, each by more than any stated margin, and it's otherwise too close to tell if one is within that margin. Signs are counted likewise. A percentage is null where the mean size is within the margin. Agreement between methods doesn't show that they're right.", "quantities": [{"quantity": "the mean energy of 1/2 Cl₂(g) → Cl(surface), in eV", "methods_and_checks": ["r²SCAN+rVV10, on the lowest structures that a search on learned potentials and DFT's relaxations found. A mean or a change counts from the starting surface. RPBE and rev-vdW-DF2 are single points on the r²SCAN+rVV10 structures and lattice, and of those only rev-vdW-DF2 has dispersion. The cell keeps the untreated lattice, so a modified layer can be strained. Energies have no zero-point, thermal or spin–orbit terms, and none is a barrier. Against measurements, r²SCAN+rVV10 overbound atoms on metals by a mean 12% of their bonds (28% for halogens), where RPBE erred by 5%, and its shifts of levels were off by 38%. Both missed our marks."], "members": [{"member": "1.1 per nm², or 1/12 for each (1×1) cell of the unreconstructed face", "note": "The added atoms lie on the surface, and break none of its back bonds.", "r²SCAN+rVV10": -1.34, "RPBE": -0.55, "rev-vdW-DF2": -1.05}, {"member": "3.4 per nm², or 1/4 for each (1×1) cell of the unreconstructed face", "note": "The added atoms lie on the surface, and break none of its back bonds.", "r²SCAN+rVV10": -1.3, "RPBE": -0.52, "rev-vdW-DF2": -1.03}, {"member": "4.6 per nm², or 1/3 for each (1×1) cell of the unreconstructed face", "note": "The added atoms lie on the surface, and break none of its back bonds.", "r²SCAN+rVV10": -1.29, "RPBE": -0.51, "rev-vdW-DF2": -1.02}, {"member": "6.9 per nm², or 1/2 for each (1×1) cell of the unreconstructed face", "note": "Back bonds broken in the cell: 8. Added atoms that lie beneath a neighbour: 0. Atoms other than H, N, O, S and halogens that lie over 1.2 Å from the starting places that they best match: 1 Au (up to 5.2 Å; 1 lifted by over 1.5 Å, and at most 2.4). New bonds among the surface's own atoms: 1 Au–Au.", "r²SCAN+rVV10": -1.2, "RPBE": -0.54, "rev-vdW-DF2": -0.99}, {"member": "10.3 per nm², or 3/4 for each (1×1) cell of the unreconstructed face", "note": "Back bonds broken in the cell: 9. Added atoms that lie beneath a neighbour: 2. Atoms other than H, N, O, S and halogens that lie over 1.2 Å from the starting places that they best match: 1 Au (up to 5.5 Å; 1 lifted by over 1.5 Å, and at most 3.6).", "r²SCAN+rVV10": -1.0, "RPBE": -0.41, "rev-vdW-DF2": -0.82}, {"member": "13.7 per nm², or 1 for each (1×1) cell of the unreconstructed face", "note": "Back bonds broken in the cell: 17. Added atoms that lie beneath a neighbour: 4. Atoms other than H, N, O, S and halogens that lie over 1.2 Å from the starting places that they best match: 2 Au (up to 4.8 Å; 2 lifted by over 1.5 Å, and at most 3.8).", "r²SCAN+rVV10": -0.89, "RPBE": -0.35, "rev-vdW-DF2": -0.73}, {"member": "20.6 per nm², or 3/2 for each (1×1) cell of the unreconstructed face", "note": "Back bonds broken in the cell: 45. Added atoms that lie beneath a neighbour: 6. Atoms other than H, N, O, S and halogens that lie over 1.2 Å from the starting places that they best match: 6 Au (up to 6.5 Å; 6 lifted by over 1.5 Å, and at most 6.1). New bonds among the surface's own atoms: 1 Au–Au.", "r²SCAN+rVV10": -0.77, "RPBE": -0.38, "rev-vdW-DF2": -0.65}], "agreement": {"margin": 0.03, "all methods": {"on_each_member's_sign": {"agree": 7, "disagree": 0}, "on_each_pair's_order": {"agree": 13, "disagree": 0, "too_close_to_tell": 8}}, "RPBE against r²SCAN+rVV10": {"on_each_member's_sign": {"agree": 7, "disagree": 0}, "on_each_pair's_order": {"agree": 14, "disagree": 0, "too_close_to_tell": 7}, "mean_difference": 0.647, "mean_absolute_difference_as_percent_of_the_mean_size": 58.2, "mean_absolute_difference_in_changes_between_members_as_percent_of_their_mean_size": 66.3}, "rev-vdW-DF2 against r²SCAN+rVV10": {"on_each_member's_sign": {"agree": 7, "disagree": 0}, "on_each_pair's_order": {"agree": 17, "disagree": 0, "too_close_to_tell": 4}, "mean_difference": 0.214, "mean_absolute_difference_as_percent_of_the_mean_size": 19.3, "mean_absolute_difference_in_changes_between_members_as_percent_of_their_mean_size": 29.1}}}, {"quantity": "the change of the work function, in eV", "methods_and_checks": [{"for": ["1.1 per nm², or 1/12 for each (1×1) cell of the unreconstructed face", "3.4 per nm², or 1/4 for each (1×1) cell of the unreconstructed face", "4.6 per nm², or 1/3 for each (1×1) cell of the unreconstructed face"], "about": "r²SCAN+rVV10, on the lowest structures that a search on learned potentials and DFT's relaxations found. A mean or a change counts from the starting surface. RPBE and rev-vdW-DF2 are single points on the r²SCAN+rVV10 structures and lattice, and of those only rev-vdW-DF2 has dispersion. The cell keeps the untreated lattice, so a modified layer can be strained. Energies have no zero-point, thermal or spin–orbit terms, and none is a barrier. Against measurements, r²SCAN+rVV10 overbound atoms on metals by a mean 12% of their bonds (28% for halogens), where RPBE erred by 5%, and its shifts of levels were off by 38%. Both missed our marks."}, {"for": ["6.9 per nm², or 1/2 for each (1×1) cell of the unreconstructed face", "10.3 per nm², or 3/4 for each (1×1) cell of the unreconstructed face", "13.7 per nm², or 1 for each (1×1) cell of the unreconstructed face", "20.6 per nm², or 3/2 for each (1×1) cell of the unreconstructed face"], "about": "r²SCAN+rVV10, on the lowest structures that a search on learned potentials and DFT's relaxations found. A mean or a change counts from the starting surface. RPBE and rev-vdW-DF2 are single points on the r²SCAN+rVV10 structures and lattice, and of those only rev-vdW-DF2 has dispersion. The cell keeps the untreated lattice, so a modified layer can be strained. Energies have no zero-point, thermal or spin–orbit terms, and none is a barrier. Against measurements, r²SCAN+rVV10 overbound atoms on metals by a mean 12% of their bonds (28% for halogens), where RPBE erred by 5%, and its shifts of levels were off by 38%. Both missed our marks. A rebuilt layer's shift of levels depends on the structure that its search ended in, which all the methods share. In 76 such layers a second search moved it by a mean 22% (0.24 eV) in r²SCAN+rVV10, and by up to 2 eV, with a change of sign. It moved 78 plain overlayers' shifts by a mean 4%, and seven of those by 0.05 to 0.5 eV."}], "members": [{"member": "1.1 per nm², or 1/12 for each (1×1) cell of the unreconstructed face", "r²SCAN+rVV10": 0.17, "RPBE": 0.17, "rev-vdW-DF2": 0.14}, {"member": "3.4 per nm², or 1/4 for each (1×1) cell of the unreconstructed face", "r²SCAN+rVV10": 0.54, "RPBE": 0.54, "rev-vdW-DF2": 0.43}, {"member": "4.6 per nm², or 1/3 for each (1×1) cell of the unreconstructed face", "r²SCAN+rVV10": 0.7, "RPBE": 0.71, "rev-vdW-DF2": 0.57}, {"member": "6.9 per nm², or 1/2 for each (1×1) cell of the unreconstructed face", "r²SCAN+rVV10": 0.91, "RPBE": 0.9, "rev-vdW-DF2": 0.75}, {"member": "10.3 per nm², or 3/4 for each (1×1) cell of the unreconstructed face", "r²SCAN+rVV10": 1.94, "RPBE": 1.9, "rev-vdW-DF2": 1.68}, {"member": "13.7 per nm², or 1 for each (1×1) cell of the unreconstructed face", "r²SCAN+rVV10": 2.33, "RPBE": 2.27, "rev-vdW-DF2": 2.04}, {"member": "20.6 per nm², or 3/2 for each (1×1) cell of the unreconstructed face", "r²SCAN+rVV10": 1.55, "RPBE": 1.53, "rev-vdW-DF2": 1.34}], "agreement": {"margin": 0.03, "all methods": {"on_each_member's_sign": {"agree": 7, "disagree": 0}, "on_each_pair's_order": {"agree": 21, "disagree": 0}}, "RPBE against r²SCAN+rVV10": {"on_each_member's_sign": {"agree": 7, "disagree": 0}, "on_each_pair's_order": {"agree": 21, "disagree": 0}, "mean_difference": -0.0171, "mean_absolute_difference_as_percent_of_the_mean_size": 1.7, "mean_absolute_difference_in_changes_between_members_as_percent_of_their_mean_size": 3.1}, "rev-vdW-DF2 against r²SCAN+rVV10": {"on_each_member's_sign": {"agree": 7, "disagree": 0}, "on_each_pair's_order": {"agree": 21, "disagree": 0}, "mean_difference": -0.17, "mean_absolute_difference_as_percent_of_the_mean_size": 14.6, "mean_absolute_difference_in_changes_between_members_as_percent_of_their_mean_size": 11.5}}}, {"quantity": "the energy to take off Au(g), in eV", "methods_and_checks": ["r²SCAN+rVV10. Each value is one local removal from the lowest structure that a search found, with ligands from within 5 Å. What stays behind was only relaxed, so a value is an upper bound, and can jump by several eV between members with the atom that was within reach and how well its hole heals. All the methods share those structures, so their agreement doesn't make such a jump a trend in etching. None has been checked against a measurement. RPBE and rev-vdW-DF2 are single points on the r²SCAN+rVV10 structures and lattice, and of those only rev-vdW-DF2 has dispersion. The cell keeps the untreated lattice, so a modified layer can be strained. Energies have no zero-point, thermal or spin–orbit terms, and none is a barrier."], "members": [{"member": "1.1 per nm², or 1/12 for each (1×1) cell of the unreconstructed face", "note": "Bonds cut: 7 Au–Au and 1 Au–Cl.", "r²SCAN+rVV10": 4.27, "RPBE": 2.65, "rev-vdW-DF2": 3.75}, {"member": "3.4 per nm², or 1/4 for each (1×1) cell of the unreconstructed face", "note": "Bonds cut: 8 Au–Au and 1 Au–Cl.", "r²SCAN+rVV10": 4.02, "RPBE": 2.32, "rev-vdW-DF2": 3.49}, {"member": "4.6 per nm², or 1/3 for each (1×1) cell of the unreconstructed face", "note": "Bonds cut: 7 Au–Au and 1 Au–Cl.", "r²SCAN+rVV10": 3.96, "RPBE": 2.26, "rev-vdW-DF2": 3.43}, {"member": "6.9 per nm², or 1/2 for each (1×1) cell of the unreconstructed face", "note": "Bonds cut: 8 Au–Au and 1 Au–Cl.", "r²SCAN+rVV10": 3.98, "RPBE": 2.35, "rev-vdW-DF2": 3.47}], "agreement": {"margin": 0.03, "all methods": {"on_each_member's_sign": {"agree": 4, "disagree": 0}, "on_each_pair's_order": {"agree": 4, "disagree": 0, "too_close_to_tell": 2}}, "RPBE against r²SCAN+rVV10": {"on_each_member's_sign": {"agree": 4, "disagree": 0}, "on_each_pair's_order": {"agree": 4, "disagree": 0, "too_close_to_tell": 2}, "mean_difference": -1.66, "mean_absolute_difference_as_percent_of_the_mean_size": 41.0, "mean_absolute_difference_in_changes_between_members_as_percent_of_their_mean_size": 32.0}, "rev-vdW-DF2 against r²SCAN+rVV10": {"on_each_member's_sign": {"agree": 4, "disagree": 0}, "on_each_pair's_order": {"agree": 4, "disagree": 0, "too_close_to_tell": 2}, "mean_difference": -0.522, "mean_absolute_difference_as_percent_of_the_mean_size": 12.9, "mean_absolute_difference_in_changes_between_members_as_percent_of_their_mean_size": 7.2}}}, {"quantity": "the energy to take off AuCl(g), in eV", "methods_and_checks": ["r²SCAN+rVV10. Each value is one local removal from the lowest structure that a search found, with ligands from within 5 Å. What stays behind was only relaxed, so a value is an upper bound, and can jump by several eV between members with the atom that was within reach and how well its hole heals. All the methods share those structures, so their agreement doesn't make such a jump a trend in etching. None has been checked against a measurement. RPBE and rev-vdW-DF2 are single points on the r²SCAN+rVV10 structures and lattice, and of those only rev-vdW-DF2 has dispersion. The cell keeps the untreated lattice, so a modified layer can be strained. Energies have no zero-point, thermal or spin–orbit terms, and none is a barrier."], "members": [{"member": "1.1 per nm², or 1/12 for each (1×1) cell of the unreconstructed face", "note": "Bonds cut: 7 Au–Au and 2 Au–Cl. It had 1 of its 1 ligand already.", "r²SCAN+rVV10": 4.15, "RPBE": 2.05, "rev-vdW-DF2": 3.48}, {"member": "3.4 per nm², or 1/4 for each (1×1) cell of the unreconstructed face", "note": "Bonds cut: 8 Au–Au and 2 Au–Cl. It had 1 of its 1 ligand already.", "r²SCAN+rVV10": 3.79, "RPBE": 1.66, "rev-vdW-DF2": 3.15}, {"member": "4.6 per nm², or 1/3 for each (1×1) cell of the unreconstructed face", "note": "Bonds cut: 7 Au–Au and 2 Au–Cl. It had 1 of its 1 ligand already. With the rest in its lowest known form it would be 3.45 eV in r²SCAN+rVV10.", "r²SCAN+rVV10": 3.68, "RPBE": 1.54, "rev-vdW-DF2": 3.06}, {"member": "6.9 per nm², or 1/2 for each (1×1) cell of the unreconstructed face", "note": "Bonds cut: 2 Au–Au and 2 Au–Cl. It had 1 of its 1 ligand already.", "r²SCAN+rVV10": 3.1, "RPBE": 1.48, "rev-vdW-DF2": 2.66}, {"member": "10.3 per nm², or 3/4 for each (1×1) cell of the unreconstructed face", "note": "Bonds cut: 8 Au–Au and 3 Au–Cl. It had 1 of its 1 ligand, but by the net change it left 1 of those behind, and took 1 from other atoms.", "r²SCAN+rVV10": 3.13, "RPBE": 0.87, "rev-vdW-DF2": 2.58}, {"member": "13.7 per nm², or 1 for each (1×1) cell of the unreconstructed face", "note": "Bonds cut: 8 Au–Au and 1 Au–Cl. It had 1 of its 1 ligand already.", "r²SCAN+rVV10": 3.14, "RPBE": 0.74, "rev-vdW-DF2": 2.6}, {"member": "20.6 per nm², or 3/2 for each (1×1) cell of the unreconstructed face", "note": "Bonds cut: 1 Au–Au and 2 Au–Cl. It had 1 of its 1 ligand already.", "r²SCAN+rVV10": 2.59, "RPBE": 1.14, "rev-vdW-DF2": 2.2}], "agreement": {"margin": 0.03, "all methods": {"on_each_member's_sign": {"agree": 7, "disagree": 0}, "on_each_pair's_order": {"agree": 16, "disagree": 3, "too_close_to_tell": 2}}, "RPBE against r²SCAN+rVV10": {"on_each_member's_sign": {"agree": 7, "disagree": 0}, "on_each_pair's_order": {"agree": 16, "disagree": 3, "too_close_to_tell": 2}, "mean_difference": -2.01, "mean_absolute_difference_as_percent_of_the_mean_size": 59.8, "mean_absolute_difference_in_changes_between_members_as_percent_of_their_mean_size": 63.1}, "rev-vdW-DF2 against r²SCAN+rVV10": {"on_each_member's_sign": {"agree": 7, "disagree": 0}, "on_each_pair's_order": {"agree": 18, "disagree": 1, "too_close_to_tell": 2}, "mean_difference": -0.55, "mean_absolute_difference_as_percent_of_the_mean_size": 16.3, "mean_absolute_difference_in_changes_between_members_as_percent_of_their_mean_size": 20.0}}}, {"quantity": "the energy to take off AuCl₃(g), in eV", "methods_and_checks": ["r²SCAN+rVV10. Each value is one local removal from the lowest structure that a search found, with ligands from within 5 Å. What stays behind was only relaxed, so a value is an upper bound, and can jump by several eV between members with the atom that was within reach and how well its hole heals. All the methods share those structures, so their agreement doesn't make such a jump a trend in etching. None has been checked against a measurement. RPBE and rev-vdW-DF2 are single points on the r²SCAN+rVV10 structures and lattice, and of those only rev-vdW-DF2 has dispersion. The cell keeps the untreated lattice, so a modified layer can be strained. Energies have no zero-point, thermal or spin–orbit terms, and none is a barrier."], "members": [{"member": "3.4 per nm², or 1/4 for each (1×1) cell of the unreconstructed face", "note": "Bonds cut: 8 Au–Au and 8 Au–Cl. It had 1 of its 3 ligands, and took 2 from other atoms.", "r²SCAN+rVV10": 4.95, "RPBE": 1.89, "rev-vdW-DF2": 4.01}, {"member": "4.6 per nm², or 1/3 for each (1×1) cell of the unreconstructed face", "note": "Bonds cut: 7 Au–Au and 8 Au–Cl. It had 1 of its 3 ligands, and took 2 from other atoms. With the rest in its lowest known form it would be 4.50 eV in r²SCAN+rVV10.", "r²SCAN+rVV10": 4.81, "RPBE": 1.76, "rev-vdW-DF2": 3.93}, {"member": "6.9 per nm², or 1/2 for each (1×1) cell of the unreconstructed face", "note": "Bonds cut: 2 Au–Au and 4 Au–Cl. It had 2 of its 3 ligands, and took 1 from other atoms.", "r²SCAN+rVV10": 3.8, "RPBE": 1.33, "rev-vdW-DF2": 3.21}, {"member": "10.3 per nm², or 3/4 for each (1×1) cell of the unreconstructed face", "note": "Bonds cut: 2 Au–Cl. It had 3 of its 3 ligands already.", "r²SCAN+rVV10": 2.23, "RPBE": 0.66, "rev-vdW-DF2": 1.92}, {"member": "13.7 per nm², or 1 for each (1×1) cell of the unreconstructed face", "note": "Bonds cut: 2 Au–Cl. It had 3 of its 3 ligands already.", "r²SCAN+rVV10": 2.14, "RPBE": 0.32, "rev-vdW-DF2": 1.83}, {"member": "20.6 per nm², or 3/2 for each (1×1) cell of the unreconstructed face", "note": "Bonds cut: 1 Au–Au and 3 Au–Cl. It had 3 of its 3 ligands already. With the rest in its lowest known form it would be 2.22 eV in r²SCAN+rVV10.", "r²SCAN+rVV10": 2.55, "RPBE": 0.23, "rev-vdW-DF2": 2.16}], "agreement": {"margin": 0.03, "all methods": {"on_each_member's_sign": {"agree": 6, "disagree": 0}, "on_each_pair's_order": {"agree": 13, "disagree": 2}}, "RPBE against r²SCAN+rVV10": {"on_each_member's_sign": {"agree": 6, "disagree": 0}, "on_each_pair's_order": {"agree": 13, "disagree": 2}, "mean_difference": -2.38, "mean_absolute_difference_as_percent_of_the_mean_size": 69.8, "mean_absolute_difference_in_changes_between_members_as_percent_of_their_mean_size": 49.0}, "rev-vdW-DF2 against r²SCAN+rVV10": {"on_each_member's_sign": {"agree": 6, "disagree": 0}, "on_each_pair's_order": {"agree": 15, "disagree": 0}, "mean_difference": -0.57, "mean_absolute_difference_as_percent_of_the_mean_size": 16.7, "mean_absolute_difference_in_changes_between_members_as_percent_of_their_mean_size": 22.0}}}, {"quantity": "the energy to take off AuCl₂(g), in eV", "methods_and_checks": ["r²SCAN+rVV10. Each value is one local removal from the lowest structure that a search found, with ligands from within 5 Å. What stays behind was only relaxed, so a value is an upper bound, and can jump by several eV between members with the atom that was within reach and how well its hole heals. All the methods share those structures, so their agreement doesn't make such a jump a trend in etching. None has been checked against a measurement. RPBE and rev-vdW-DF2 are single points on the r²SCAN+rVV10 structures and lattice, and of those only rev-vdW-DF2 has dispersion. The cell keeps the untreated lattice, so a modified layer can be strained. Energies have no zero-point, thermal or spin–orbit terms, and none is a barrier."], "members": [{"member": "10.3 per nm², or 3/4 for each (1×1) cell of the unreconstructed face", "note": "Bonds cut: 2 Au–Cl. It had 2 of its 2 ligands already.", "r²SCAN+rVV10": 1.81, "RPBE": 0.79, "rev-vdW-DF2": 1.57}, {"member": "13.7 per nm², or 1 for each (1×1) cell of the unreconstructed face", "note": "Bonds cut: 2 Au–Cl. It had 2 of its 2 ligands already.", "r²SCAN+rVV10": 1.99, "RPBE": 0.6, "rev-vdW-DF2": 1.7}, {"member": "20.6 per nm², or 3/2 for each (1×1) cell of the unreconstructed face", "note": "Bonds cut: 2 Au–Cl. It had 2 of its 2 ligands already. Its own record lists a doubt.", "r²SCAN+rVV10": 1.68, "RPBE": -0.12, "rev-vdW-DF2": 1.36}], "agreement": {"margin": 0.03, "all methods": {"on_each_member's_sign": {"agree": 2, "disagree": 1}, "on_each_pair's_order": {"agree": 2, "disagree": 1}}, "RPBE against r²SCAN+rVV10": {"on_each_member's_sign": {"agree": 2, "disagree": 1}, "on_each_pair's_order": {"agree": 2, "disagree": 1}, "mean_difference": -1.4, "mean_absolute_difference_as_percent_of_the_mean_size": 76.8, "mean_absolute_difference_in_changes_between_members_as_percent_of_their_mean_size": 251.6}, "rev-vdW-DF2 against r²SCAN+rVV10": {"on_each_member's_sign": {"agree": 3, "disagree": 0}, "on_each_pair's_order": {"agree": 3, "disagree": 0}, "mean_difference": -0.283, "mean_absolute_difference_as_percent_of_the_mean_size": 15.5, "mean_absolute_difference_in_changes_between_members_as_percent_of_their_mean_size": 25.8}}}]}